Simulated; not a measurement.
{"formula": "Hf5Sn3O", "space_group": "P6_3/mcm", "property": "electric field gradients and quadrupole couplings", "method": {"name": "r²SCAN", "program": "dft", "known_error": "In our tests on 74 crystals, 83 quadrupole couplings of various elements lay typically 10% from the measured ones, and within 25% four times in five, though small ones can be far off."}, "notes": ["The gradients are for atoms at rest. Vzz is the tensor's principal value of largest size. A coupling is the size of eQVzz/h, for the isotope's tabulated quadrupole moment Q (Stone, IAEA, INDC(NDS)-0833, 2021). A site's number counts its element's sites in the structure's order.", "Spin–orbit coupling is left out, which can move the gradients at and beside Hf and Sn. In our tests it moved some heavy elements' by next to nothing, and Bi's in Bi₂Se₃ by over half."], "caution": "Some of these results are doubtful; see the notes after them.", "values": {"sites": {"Hf1": {"Vzz_1e21_V_per_m2": -9.42, "asymmetry": 0.0, "isotope": "177Hf", "quadrupole_coupling_size_MHz": 767, "highest_NQR_line_MHz": 164}, "Hf2": {"Vzz_1e21_V_per_m2": -14.3, "asymmetry": 0.26, "isotope": "177Hf", "quadrupole_coupling_size_MHz": 1165, "highest_NQR_line_MHz": 248}, "Sn": {"Vzz_1e21_V_per_m2": 12.6, "asymmetry": 0.99}, "O": {"Vzz_1e21_V_per_m2": -0.29, "asymmetry": 0.0, "Vzz_axis": "along c", "isotope": "17O", "quadrupole_coupling_size_MHz": 0.178, "highest_NQR_line_MHz": 0.053}}}, "structure": {"cell": {"a": 8.35, "c": 5.673}, "sites": [["Hf", "4d", "1/3", "2/3", 0], ["Hf", "6g", 0.234, 0, 0.25], ["Sn", "6g", 0.5995, 0, 0.25], ["O", "2b", 0, 0, 0]], "relaxed_in": "r²SCAN", "starting_structure": "a guess, made by putting other elements into a known structure and scaling its cell"}, "ground_state": {"method": "r²SCAN", "program": "dft", "energy_above_hull_meV_per_atom": 65, "magnetic_order": "none"}, "notes_on_the_results": {"notes": ["At O, a coarser mesh of k-points changes the gradient by 7%.", "By Löwdin's projections, O's p orbital along the axis of Vzz holds 1.66 electrons, and the two across it 1.65 each on average. These counts move charge from anions to cations, so they compare only between sites with like neighbours, and to about 0.03 electron. In our tests an imbalance of under 0.2 electron followed the gradient poorly.", "At Hf1, Hf2 and Sn, a coarser mesh of k-points may change the gradient by up to a quarter, or by 0.04 × 10²¹ V/m² where it is small.", "Where the asymmetry is near 1, Vzz's sign and axis say little."]}, "run_times": {"this_property": ["r²SCAN single point with electric field gradients (18 atoms, 704 k-points): 25 s on 16 vCPUs (AMD EPYC).", "r²SCAN single point with electric field gradients (18 atoms, 324 k-points): 35 s on 4 vCPUs (AMD EPYC).", "r²SCAN single point (18 atoms, 324 k-points): 70 s on 4 vCPUs (AMD EPYC).", "Together these used 14 vCPU-minutes."]}}